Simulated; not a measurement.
{"formula": "Na2BiInCl6", "space_group": "R3", "property": "relaxed structure and formation energy", "method": {"name": "r²SCAN+rVV10", "program": "dft"}, "notes": ["A learned potential took the relaxation's first steps, and DFT finished it. No distortion of lower symmetry was looked for, except any that an order of spins or orbitals brings, so the crystal may be unstable against one.", "The values with spin–orbit coupling rest on a further run, with no atom moved. All the others leave it out. In our tests on four compounds of Pb, formation energies lay 0.12 eV per atom below measured enthalpies on average without the coupling, and 0.03 below with it.", "The hull is built from a list of measured and predicted phases of these elements, in the same method. Most of those were relaxed by a learned potential and then loosely by DFT, which in a few left the potential's cell as it was.", "Without spin–orbit coupling, which lowers free atoms of Tl, Pb, Bi and Po, the cohesive energy is too high.", "A label such as Na1 counts that element's sites, in the structure's order.", "The formation energy is relative to bcc Na, rhombohedral Bi, fcc In and Cl₂ molecules.", "Our list of phases has no other structure of this formula, so none was compared.", "Without spin–orbit coupling, the gap in r²SCAN+rVV10 of a compound of Pb, Bi or Po can be far wider than the real one, as it is in PbTe and Bi₂Te₃.", "With spin–orbit coupling a gap in r²SCAN+rVV10 is usually too narrow, so it needn't be nearer the real one than the gap without."], "values": {"formation_energy_eV_per_atom": -1.535, "energy_above_hull_meV_per_atom": 75, "cohesive_energy_eV_per_atom": 3.07, "band_gap_eV": 3.34, "gap_is_direct": false, "least_direct_gap_eV": 3.37, "density_g_per_cm3": 3.44, "volume_Å3_per_atom": 28.09, "magnetic_order": "none", "formation_energy_with_spin_orbit_eV_per_atom": -1.49, "band_gap_with_spin_orbit_eV": 2.21, "least_direct_gap_with_spin_orbit_eV": 2.23, "dimensions_of_bonding": 3, "is_polar": true, "nearest_neighbours_Å": {"Bi–Cl": 2.69, "Na–Cl": 2.74, "In–Cl": 3.09}, "neighbours": {"Na1": "6 Cl (3 at 2.74 and 3 at 2.79 Å) [NaCl₆ octahedron, angles 81 to 97°]", "Na2": "6 Cl (3 at 2.74 and 3 at 2.87 Å) [NaCl₆ octahedron, angles 76 to 101°]", "Bi": "6 Cl (3 at 2.69 and 3 at 2.77 Å) [BiCl₆ octahedron, angles 82 to 99°]", "In": "6 Cl (3 at 3.09 and 3 at 3.21 Å) [InCl₆ octahedron, angles 76 to 110°]", "Cl1": "2 Na at 2.74 and 2.79 Å, 1 Bi at 2.77 Å and 1 In at 3.21 Å", "Cl2": "1 Bi at 2.69 Å, 2 Na at 2.74 and 2.87 Å and 1 In at 3.09 Å"}, "shortest_distances_of_other_pairs_Å": {"Na–Bi": 3.77, "Na–In": 3.85}, "lowest_mixture_of_other_formulas": [{"formula": "Na3InCl6", "space_group": "P-31c", "share_of_atoms": 0.667, "formation_energy_eV_per_atom": -1.877, "structure_is_from": "the Materials Project"}, {"formula": "BiCl3", "space_group": "Cmc2_1", "share_of_atoms": 0.133, "formation_energy_eV_per_atom": -1.23, "structure_is_from": "our own calculations"}, {"formula": "InCl3", "space_group": "C2/m", "share_of_atoms": 0.133, "formation_energy_eV_per_atom": -1.461, "structure_is_by_analogy": true}, {"formula": "Bi", "share_of_atoms": 0.067}], "energy_above_that_mixture_meV_per_atom": 75}, "structure": {"cell": {"a": 7.153, "c": 19.02}, "sites": [["Na", "3a", 0, 0, 0], ["Na", "3a", 0, 0, 0.4824], ["Bi", "3a", 0, 0, 0.6805], ["In", "3a", 0, 0, 0.2023], ["Cl", "9b", 0.0144, 0.3459, 0.7509], ["Cl", "9b", 0.0212, 0.6025, 0.2548]], "relaxed_in": "r²SCAN+rVV10", "before_relaxation": {"source": "a calculated one from the Alexandria database", "space_group": "R3", "cell": {"a": 7.291, "c": 19.836}, "sites": [["Na", "3a", 0, 0, 0], ["Na", "3a", 0, 0, 0.4848], ["Bi", "3a", 0, 0, 0.6821], ["In", "3a", 0, 0, 0.1968], ["Cl", "9b", 0.0136, 0.3371, 0.7518], ["Cl", "9b", 0.0289, 0.6234, 0.2604]]}}, "notes_on_the_results": {"notes": ["Through its 6 Cl, Na1 shares a face with 1 In, edges with 3 Bi, and corners with 6 Na (Na–Cl–Na 130 to 150°) and 3 In. Through its 6 Cl, Na2 shares a face with 1 Bi, edges with 3 In, and corners with 6 Na (Na–Cl–Na 130 to 150°) and 3 Bi. Through its 6 Cl, Bi shares a face with 1 Na, edges with 3 Na, and corners with 3 Na and 6 In. Through its 6 Cl, In shares a face with 1 Na, edges with 3 Na, and corners with 3 Na and 6 Bi.", "No moments survive from a start with parallel spins.", "The band gap is indirect, from Γ to a point near k = (0, 0.33, 0.5). The least direct gap lies at the zone-boundary point k = (0, 0.5, 1). Here k is in the reciprocal axes of the conventional cell."], "on_the_method": {"known_error": "On compounds with a large volume per atom in our tests, it missed measured formation enthalpies by 0.06 eV per atom and volumes by 1.7% on average. Its competing phases and elements may have used any of our builds. Put on one zero, their energies agreed within 0.13 meV per atom in nine of ten, but about one magnetic run in fifty ended in another state."}}, "run_times": {"relaxation_and_ground_state": ["The learned potential PET-MAD, first guess at the structure, which DFT may not use (10 atoms): 11 s on 4 vCPUs (Intel Xeon).", "r²SCAN+rVV10 single point, 2 runs (10 atoms): 12 s (25 k-points) and 19 s (50 k-points, spin-polarised) on 4 vCPUs (Intel Xeon).", "r²SCAN+rVV10 relaxation, 2 runs (10 atoms): 12 s (162 k-points, 2 steps) and 34 s (50 k-points, 9 steps) on 16 vCPUs (Intel Xeon).", "r²SCAN+rVV10 single point with band energies, 2 runs (10 atoms, 50 k-points): 17 s (bands at 26 k-points) and 27 s (bands at 41 k-points) on 4 vCPUs (Intel Xeon).", "r²SCAN+rVV10+SOC single point with band energies, 2 runs (10 atoms, 25 k-points): 9 s (bands at 9 k-points) and 12 s (with a search for the band edges over many further k-points) on 16 vCPUs (Intel Xeon).", "Together these used 24 vCPU-minutes."]}}